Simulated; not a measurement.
{"formula": "Co4Pt5", "space_group": "I4/mmm", "property": "relaxed structure and formation energy", "method": {"name": "r²SCAN", "program": "our DFT code", "known_error": "On magnetic metals in our tests, it missed measured formation enthalpies by 0.08 eV per atom and volumes by 2% on average. Its competing phases and elements may have used one too. Put on one zero, their energies agreed within 0.13 meV per atom in nine of ten, but about one magnetic run in fifty ended in another state."}, "notes": ["A learned potential took the relaxation's first steps, and DFT finished it. No distortion of lower symmetry was looked for, except any that an order of spins or orbitals brings, so the crystal may be unstable against one.", "The values with spin–orbit coupling rest on a further run, with no atom moved and the spins started along c. All the others leave it out. In our tests on six compounds, our DFT code and VASP differed by 0.01 eV per atom on average in the coupling's effect on the formation energy.", "The hull is built from a list of measured and predicted phases of these elements, in the same method. Most of those were relaxed by a learned potential and then loosely by DFT, which in a few left the potential's cell as it was.", "In our tests the cohesive energies of 22 transition metals missed by 0.4 eV per atom on average, and a compound carries its elements' errors in proportion.", "The states at the Fermi level are averaged over about 0.1 eV.", "A label such as Pt1 counts that element's sites, in the structure's order.", "The formation energy is relative to ferromagnetic fcc Co (lower in r²SCAN than its usual form) and fcc Pt.", "r²SCAN puts the magnetic metals Cr, Fe and Co too low in energy beside many of their compounds, so one that has been made can seem unstable, most of all where that element is among its competing phases. In our tests, the formation energies of CoSb, Co₂P, Zr₂Co, HfCo₂, FeGe, FeSi and Cr₃Si lay about 0.1 to 0.2 eV per atom above measured ones, but those of Pt's alloys with Cr or Fe (CrPt₃, FePt, FePt₃ and Fe₃Pt) lay about as far below.", "r²SCAN can give a metal moments that are too large, or that the real one lacks, and can choose the wrong order."], "structure": {"cell": {"a": 7.987, "c": 3.822}, "sites": [["Co", "8i", 0.3517, 0, 0], ["Pt", "2a", 0, 0, 0], ["Pt", "8h", 0.3294, 0.3294, 0]], "relaxed_in": "r²SCAN", "before_relaxation": {"source": "a calculated one from the Alexandria database", "space_group": "I4/mmm", "cell": {"a": 8.058, "c": 3.829}, "sites": [["Co", "8i", 0.35, 0, 0], ["Pt", "2a", 0, 0, 0], ["Pt", "8h", 0.3296, 0.3296, 0]]}}, "values": {"formation_energy_eV_per_atom": -0.095, "energy_above_hull_meV_per_atom": 48, "cohesive_energy_eV_per_atom": 5.35, "band_gap_eV": 0.0, "states_at_fermi_level_per_eV_per_atom": 0.73, "unenhanced_sommerfeld_coefficient_mJ_per_K2_per_mol_of_atoms": 1.73, "density_g_per_cm3": 16.5, "volume_Å3_per_atom": 13.55, "magnetic_order": "ferromagnetic", "kind_of_order_is_decided_in_this_method": true, "net_moment_μB_per_formula_unit": 9.46, "formation_energy_with_spin_orbit_eV_per_atom": -0.084, "band_gap_with_spin_orbit_eV": 0.0, "states_at_fermi_level_with_spin_orbit_per_eV_per_atom": 0.76, "dimensions_of_bonding": 3, "is_polar": false, "nearest_neighbours_Å": {"Co–Co": 2.37, "Pt–Pt": 2.62}, "neighbours": {"Co": "5 Co (1 at 2.37 and 4 at 2.54 Å) and 7 Pt (2 at 2.64, 4 at 2.76 and 1 at 2.81 Å) [cuboctahedron]", "Pt1": "8 Pt at 2.71 Å and 4 Co at 2.81 Å [cuboctahedron]", "Pt2": "6 Pt (2 at 2.62, 2 at 2.71 and 2 at 2.72 Å) and 6 Co (2 at 2.64 and 4 at 2.76 Å) [cuboctahedron]"}, "lowest_mixture_of_other_formulas": [{"formula": "CoPt2", "space_group": "I4/mmm", "share_of_atoms": 0.733, "formation_energy_eV_per_atom": -0.152, "structure_is_from": "Alexandria"}, {"formula": "Co3Pt", "space_group": "P6_3/mmc", "share_of_atoms": 0.267, "formation_energy_eV_per_atom": -0.117, "structure_is_from": "the Materials Project"}], "energy_above_that_mixture_meV_per_atom": 48}, "notes_on_the_results": {"notes": ["Another structure of this formula, one from Alexandria in space group I4/mmm too but with its atoms arranged differently, lies 9 meV per atom below the crystal. That structure has a formation energy of −0.104 eV per atom and 13.6 Å³ per atom, and is listed with 9 atoms in its primitive cell. On its own mesh of k-points, that structure's gap is zero in r²SCAN."]}, "run_times": {"relaxation_and_ground_state": ["The learned potential PET-OMat, first guess at the structure, which DFT may not use (9 atoms): 9 s on 4 vCPUs (AMD EPYC).", "Our DFT code, r²SCAN single point, 6 runs (9 atoms): from 13 s (81 k-points, spin-polarised) to 40 s (360 k-points, spin-polarised, light settings) on 4 vCPUs (AMD EPYC), summing to 2.2 min.", "Our DFT code, r²SCAN single point, 13 runs (spin-polarised): from 11 s to 65 s (both of those: 18 atoms, 180 k-points, light settings) on 16 vCPUs (AMD EPYC), summing to 6.1 min.", "Our DFT code, r²SCAN relaxation, 8 runs (spin-polarised): from 12 s (9 atoms, 320 k-points, 5 steps) to 71 s (36 atoms, 5×5×5 k-mesh, 7 steps) on 16 vCPUs (AMD EPYC), summing to 6.0 min.", "Our DFT code, r²SCAN single point with band energies (9 atoms, 1,296 k-points, bands at 229 k-points, spin-polarised): 31 s on 16 vCPUs (AMD EPYC).", "Our DFT code, r²SCAN single point with density of states (9 atoms, 192 k-points, 1,536-point k-mesh for the density of states, spin-polarised): 16 s on 16 vCPUs (AMD EPYC).", "Our DFT code, r²SCAN+SOC single point with density of states (9 atoms, 192 k-points, 1,536-point k-mesh for the density of states): 2.1 min on 16 vCPUs (AMD EPYC).", "Together these used 4.2 vCPU-hours."]}}